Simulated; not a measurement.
{"material": "amorphous SiO₂/largely crystalline HfO₂ with an oxide layer of Zr", "family": "dipole layers between amorphous silica and largely crystalline hafnia", "design": {"dopant": "Zr", "codopant": null, "share": 50}, "added_cations_1e14_per_cm2": {"Zr": 7.26}, "method": "Learned potentials made this structure. NEP89 quenched the two films, and PET-MAD relaxed them, and then, with every mass set to 25 u, melted the middle of the stack at 5000 K, held it at 3200 K for 4.5 ps, cooled it to 1400 K in 9 ps and then to 100 K, and relaxed it. r²SCAN at 500 eV (PAW, Γ point, dipole correction) then relaxed it for up to 12 steps, towards 0.12 eV/Å. Atoms tagged 0 stayed where the potentials put them, and those tagged 2 moved as one body. The undoped stacks' and crystalline oxides' values were calculated beforehand in the DFT code, with the same PAW files. A threshold shift is the vacuum step of a blank, which is the same stack with a layer of HfO₂, less this stack's.", "check_against_measurements": "This method missed its check: for six elements, differences between mean shifts were 0.32 V off, where 0.25 was allowed and predicting no change gives 0.44. That supports a large change's direction, and not its size. The other quantities are unchecked. No measured shift was compared for Zr.", "limits": "There is no silicon channel, gate metal or fixed charge, and the layer was put at the interface by hand. The potentials have no explicit long-range electrostatics. PET-MAD's energies favour large dipoles more than r²SCAN's do, so it probably exaggerates differences between layers. The slab's free faces can set its gap. The melt's height is fixed by an assumed volume for each oxide, which the added thickness mostly repeats.", "note": "This is one small glass. Its step scatters from glass to glass by 0.6 to 1.2 V, depending on the layer, so only the mean of many is a prediction. A state's shares are as the DFT code divides it among the atoms, and another division would give other shares.", "zero_of_the_shifts": "The blank only adds HfO₂ to HfO₂, which should shift nothing, yet its vacuum step lies 0.26 ± 0.05 V from that of the stack with no layer, for an unknown cause. So the zero of these shifts is unsure by about that much, and those from the blank were mostly more negative than the measured ones. This layer's mean shift is negative from the blank and positive from the stack with no layer, so the calculation doesn't show which way it moves a threshold.", "threshold_shift_of_all_cells_V": {"mean": -0.075, "standard_error": 0.065, "cells": 125, "mean_from_the_stack_with_no_layer": 0.199}, "r2SCAN": {"vacuum_step_hafnia_less_silica_eV": -1.562, "slab_gap_eV": 4.031, "highest_filled_state_shares": {"Si": 0.0, "O": 0.94, "Hf": 0.05, "Zr": 0.01}, "lowest_empty_state_shares": {"Si": 0.02, "O": 0.35, "Hf": 0.05, "Zr": 0.58}, "threshold_shift_V": -0.84, "largest_force_left_eV_per_angstrom": 0.053, "dopants": {"Zr": {"effective_coordination_number": 4.9, "oxygen_bond_angstrom": 2.054, "share_of_its_oxygens_on_Si": 0.4, "share_of_its_oxygens_on_Hf": 0.63}}, "Si_O_Si_bridges": 39, "oxygens_on_one_Si": 18, "O_O_bonds": 0}, "structure_from_the_learned_potentials": {"cell_angstrom": [10.5, 10.5, 29.0], "elements": "Si O O O O O Si Si Si O O Si O O O O Si O Si O O Si Si O O O Si O O Si O O Si Si O Si O Si O O Si Si Si O O O O O Si O O O O O O O O O Si O O O Si O Si O Si O O O Si O Hf Hf Hf O O O O O O O O O O O O Hf Hf Hf O O Hf Hf Hf O Hf Hf O Hf Hf O O O O O Hf O O O Hf Hf O Hf O O O Hf O Hf O O O O O O O O Hf O O O O O O Hf Hf Hf O Hf O O O O O O Zr O Zr Zr O O O O O Zr O Zr O O Zr Zr Zr O O O O O", "tags": "111000101110100101011000000101000111100011001001010100101011011010010101222211222112211111121122212121211122111121112212211112222212212122211122111111111111111111111111", "positions_angstrom": [[9.867, 5.417, 10.946], [9.263, 4.986, 9.545], [5.363, 9.384, 10.066], [1.648, 9.165, 5.488], [3.771, 7.743, 5.111], [7.476, 1.032, 5.752], [3.55, 3.648, 12.094], [8.667, 5.42, 8.165], [10.487, 3.567, 15.605], [10.05, 8.912, 11.603], [6.537, 3.98, 10.76], [5.131, 8.196, 5.898], [10.483, 1.858, 12.79], [7.151, 5.95, 8.045], [3.136, 3.356, 7.054], [6.168, 8.473, 12.875], [9.757, 3.975, 6.142], [8.48, 5.885, 11.657], [4.71, 3.02, 7.026], [4.209, 2.703, 10.955], [1.985, 4.528, 9.122], [0.182, 9.459, 6.105], [2.316, 7.725, 5.807], [6.136, 0.165, 7.774], [9.752, 8.157, 5.767], [8.655, 4.036, 7.331], [6.038, 0.501, 6.214], [2.161, 3.125, 12.71], [9.465, 2.635, 5.337], [2.242, 5.71, 10.228], [4.958, 1.707, 6.088], [1.26, 6.576, 5.388], [10.224, 6.617, 5.952], [6.46, 9.358, 14.15], [5.843, 1.12, 16.344], [5.618, 2.754, 10.117], [6.62, 5.257, 13.234], [5.891, 5.716, 7.056], [1.317, 1.88, 8.355], [0.708, 3.971, 6.859], [6.47, 10.395, 9.38], [6.877, 5.388, 11.636], [0.189, 0.71, 8.514], [9.818, 6.382, 7.524], [8.379, 0.362, 11.955], [0.458, 9.828, 7.68], [9.933, 0.17, 5.389], [6.39, 1.328, 10.179], [9.016, 1.282, 6.105], [3.163, 5.108, 11.43], [6.062, 6.858, 5.882], [10.321, 0.415, 10.036], [9.345, 1.273, 7.726], [4.539, 5.926, 7.947], [3.214, 7.064, 9.773], [2.402, 7.455, 7.417], [0.78, 6.31, 10.745], [9.585, 5.311, 5.214], [0.564, 3.329, 12.808], [2.926, 8.78, 12.131], [4.741, 8.423, 7.468], [0.541, 10.256, 14.251], [2.704, 7.111, 15.117], [5.104, 2.772, 8.57], [9.153, 10.041, 10.807], [5.697, 9.625, 5.391], [1.774, 3.389, 7.925], [10.488, 4.07, 11.525], [5.662, 4.224, 6.456], [9.965, 4.553, 16.733], [3.788, 7.325, 8.224], [7.964, 9.742, 9.684], [4.396, 4.51, 23.449], [7.896, 9.763, 23.468], [6.146, 1.846, 22.353], [7.896, 0.731, 22.075], [6.168, 7.387, 20.155], [9.45, 7.29, 20.138], [6.148, 8.468, 23.837], [4.397, 3.257, 21.865], [7.9, 8.512, 21.882], [10.064, 10.078, 16.855], [6.16, 6.032, 16.259], [6.144, 5.658, 23.882], [6.143, 0.412, 23.889], [2.206, 3.954, 17.991], [6.145, 2.477, 20.142], [4.246, 8.835, 19.715], [2.758, 5.988, 18.496], [6.043, 6.322, 18.196], [7.766, 7.581, 18.082], [4.396, 0.73, 22.067], [1.057, 3.231, 19.642], [3.274, 2.868, 16.745], [4.395, 9.764, 23.464], [0.896, 0.731, 22.068], [0.896, 4.512, 23.455], [8.143, 3.484, 19.766], [4.398, 8.51, 21.881], [4.454, 9.915, 16.119], [7.894, 4.51, 23.453], [9.476, 7.271, 16.359], [2.646, 0.414, 23.885], [7.948, 2.129, 18.299], [7.603, 5.079, 18.709], [2.417, 9.665, 19.444], [2.648, 7.1, 22.362], [9.642, 3.218, 23.828], [0.756, 1.68, 18.0], [9.763, 2.04, 15.548], [4.132, 3.397, 19.858], [9.483, 6.072, 18.067], [9.649, 8.47, 23.838], [7.799, 8.738, 19.797], [7.769, 10.09, 18.057], [0.89, 6.9, 18.392], [7.896, 5.986, 22.069], [9.645, 1.849, 22.357], [4.824, 3.595, 15.761], [9.647, 7.101, 22.363], [2.648, 5.659, 23.882], [2.513, 4.688, 20.184], [9.953, 4.505, 19.46], [9.714, 2.07, 20.21], [2.625, 2.068, 20.286], [2.647, 3.219, 23.82], [0.891, 3.258, 21.871], [9.647, 0.414, 23.889], [2.646, 1.847, 22.351], [7.895, 3.258, 21.868], [3.924, 6.66, 14.085], [9.646, 5.659, 23.883], [0.898, 5.983, 22.069], [6.164, 8.748, 15.65], [0.896, 8.509, 21.881], [0.93, 0.809, 15.946], [0.896, 9.765, 23.464], [6.147, 7.101, 22.361], [6.145, 3.216, 23.822], [9.515, 0.806, 18.489], [4.357, 2.144, 18.276], [1.376, 7.289, 14.164], [4.397, 5.983, 22.064], [2.646, 8.471, 23.835], [2.708, 7.303, 20.252], [5.848, 6.496, 11.048], [5.278, 5.355, 14.655], [3.041, 8.63, 15.644], [1.12, 8.784, 12.904], [4.774, 8.134, 11.477], [9.733, 9.795, 19.761], [5.323, 0.074, 14.073], [4.727, 9.961, 18.027], [6.121, 10.046, 20.043], [0.008, 4.171, 14.094], [8.405, 8.815, 16.438], [7.449, 2.252, 13.987], [5.663, 2.059, 14.549], [4.595, 3.581, 13.332], [3.017, 0.924, 16.013], [8.994, 1.007, 13.691], [0.902, 8.462, 19.781], [6.113, 0.995, 18.505], [1.504, 2.886, 15.67], [8.04, 9.74, 14.473], [2.746, 6.036, 16.336], [4.681, 4.917, 18.658], [4.276, 7.425, 18.238]]}, "structure_after_r2SCAN": {"cell_angstrom": [10.5, 10.5, 29.0], "elements": "Si O O O O O Si Si Si O O Si O O O O Si O Si O O Si Si O O O Si O O Si O O Si Si O Si O Si O O Si Si Si O O O O O Si O O O O O O O O O Si O O O Si O Si O Si O O O Si O Hf Hf Hf O O O O O O O O O O O O Hf Hf Hf O O Hf Hf Hf O Hf Hf O Hf Hf O O O O O Hf O O O Hf Hf O Hf O O O Hf O Hf O O O O O O O O Hf O O O O O O Hf Hf Hf O Hf O O O O O O Zr O Zr Zr O O O O O Zr O Zr O O Zr Zr Zr O O O O O", "tags": "111000101110100101011000000101000111100011001001010100101011011010010101222211222112211111121122212121211122111121112212211112222212212122211122111111111111111111111111", "positions_angstrom": [[9.839, 5.356, 10.978], [9.271, 5.005, 9.544], [5.364, 9.302, 10.034], [1.648, 9.165, 5.488], [3.771, 7.743, 5.111], [7.476, 1.032, 5.752], [3.47, 3.502, 12.062], [8.667, 5.42, 8.165], [10.37, 3.322, 15.582], [10.046, 8.766, 11.462], [6.527, 3.884, 10.756], [5.131, 8.196, 5.898], [10.32, 1.725, 12.736], [7.151, 5.95, 8.045], [3.136, 3.356, 7.054], [6.076, 8.262, 12.855], [9.757, 3.975, 6.142], [8.44, 5.794, 11.688], [4.71, 3.02, 7.026], [4.165, 2.609, 10.905], [1.965, 4.505, 9.131], [0.182, 9.459, 6.105], [2.316, 7.725, 5.807], [6.136, 0.165, 7.774], [9.752, 8.157, 5.767], [8.655, 4.036, 7.331], [6.038, 0.501, 6.214], [2.068, 2.945, 12.622], [9.465, 2.635, 5.337], [2.227, 5.655, 10.258], [4.958, 1.707, 6.088], [1.26, 6.576, 5.388], [10.224, 6.617, 5.952], [6.321, 9.142, 14.142], [5.652, 0.842, 16.342], [5.598, 2.681, 10.111], [6.516, 5.137, 13.206], [5.891, 5.716, 7.056], [1.317, 1.88, 8.355], [0.708, 3.971, 6.859], [6.464, 10.335, 9.359], [6.835, 5.294, 11.628], [0.189, 0.71, 8.514], [9.818, 6.382, 7.524], [8.315, 0.13, 11.922], [0.458, 9.828, 7.68], [9.933, 0.17, 5.389], [6.363, 1.252, 10.177], [9.016, 1.282, 6.105], [3.13, 5.002, 11.448], [6.062, 6.858, 5.882], [10.294, 0.382, 10.026], [9.345, 1.273, 7.726], [4.539, 5.926, 7.947], [3.198, 7.005, 9.775], [2.402, 7.455, 7.417], [0.774, 6.24, 10.819], [9.585, 5.311, 5.214], [0.471, 3.165, 12.776], [2.882, 8.594, 12.141], [4.741, 8.423, 7.468], [0.401, 10.057, 14.187], [2.493, 6.837, 15.117], [5.104, 2.772, 8.57], [9.144, 9.928, 10.734], [5.697, 9.625, 5.391], [1.774, 3.389, 7.925], [10.43, 3.983, 11.52], [5.662, 4.224, 6.456], [9.808, 4.269, 16.725], [3.788, 7.325, 8.224], [7.965, 9.673, 9.589], [4.169, 4.175, 23.441], [7.669, 9.427, 23.459], [5.919, 1.51, 22.344], [7.669, 0.395, 22.067], [5.949, 7.056, 20.152], [9.226, 6.957, 20.133], [5.921, 8.133, 23.828], [4.17, 2.922, 21.856], [7.673, 8.177, 21.874], [9.849, 9.815, 16.8], [5.999, 5.742, 16.269], [5.917, 5.322, 23.874], [5.916, 0.076, 23.88], [2.057, 3.61, 17.999], [5.93, 2.139, 20.136], [4.032, 8.505, 19.704], [2.547, 5.673, 18.483], [5.839, 5.998, 18.206], [7.547, 7.272, 18.076], [4.169, 0.394, 22.059], [0.842, 2.905, 19.623], [3.137, 2.572, 16.732], [4.169, 9.429, 23.456], [0.669, 0.396, 22.06], [0.669, 4.176, 23.446], [7.927, 3.148, 19.758], [4.171, 8.174, 21.873], [4.269, 9.631, 16.097], [7.668, 4.175, 23.445], [9.295, 6.995, 16.392], [2.419, 0.079, 23.877], [7.741, 1.811, 18.284], [7.391, 4.753, 18.725], [2.207, 9.339, 19.438], [2.421, 6.765, 22.353], [9.416, 2.883, 23.82], [0.53, 1.381, 17.978], [9.63, 1.806, 15.498], [3.903, 3.068, 19.85], [9.267, 5.76, 18.081], [9.422, 8.135, 23.83], [7.582, 8.411, 19.793], [7.562, 9.773, 18.053], [0.668, 6.562, 18.426], [7.67, 5.65, 22.061], [9.418, 1.513, 22.348], [4.663, 3.334, 15.742], [9.421, 6.766, 22.354], [2.421, 5.324, 23.874], [2.277, 4.365, 20.18], [9.733, 4.162, 19.44], [9.492, 1.728, 20.2], [2.402, 1.741, 20.273], [2.42, 2.883, 23.812], [0.664, 2.923, 21.862], [9.42, 0.078, 23.881], [2.419, 1.512, 22.343], [7.669, 2.923, 21.859], [3.749, 6.361, 14.152], [9.419, 5.323, 23.874], [0.671, 5.648, 22.06], [5.995, 8.484, 15.612], [0.67, 8.174, 21.872], [0.757, 0.544, 15.943], [0.669, 9.43, 23.455], [5.92, 6.766, 22.353], [5.918, 2.881, 23.813], [9.303, 0.483, 18.477], [4.164, 1.814, 18.276], [1.221, 7.062, 14.09], [4.17, 5.648, 22.056], [2.419, 8.136, 23.826], [2.501, 6.979, 20.242], [5.821, 6.388, 10.986], [5.164, 5.104, 14.627], [2.847, 8.354, 15.638], [1.047, 8.589, 12.849], [4.734, 8.018, 11.41], [9.525, 9.456, 19.734], [5.158, -0.17, 14.046], [4.526, 9.63, 18.001], [5.908, 9.716, 20.037], [-0.05, 3.978, 14.096], [8.201, 8.523, 16.427], [7.301, 2.0, 13.995], [5.515, 1.801, 14.544], [4.504, 3.386, 13.306], [2.843, 0.638, 16.01], [8.884, 0.791, 13.664], [0.694, 8.131, 19.778], [5.907, 0.674, 18.501], [1.372, 2.612, 15.664], [7.886, 9.538, 14.478], [2.438, 5.783, 16.351], [4.472, 4.594, 18.663], [4.07, 7.098, 18.229]]}, "run_times": ["melt and quench of 2 cells with the learned potential PET-MAD, 64 runs (168 atoms): 2,068 to 5,684 s each on 4 vCPUs (AMD EPYC, Intel Xeon).", "r²SCAN relaxation, 127 runs (168 atoms): 86 to 1,013 s each on 16 vCPUs (AMD EPYC, Intel Xeon).", "HSE06 single point, 4 runs (168 atoms): 453 to 601 s each on 16 vCPUs (AMD EPYC)."]}